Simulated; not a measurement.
{"formula": "CoTeSe2", "space_group": "P2_1/m", "property": "electric field gradients and quadrupole couplings", "method": {"name": "r²SCAN+rVV10", "program": "dft", "known_error": "In our tests on 74 crystals, 83 quadrupole couplings of various elements lay typically 10% from the measured ones, and within 25% four times in five, though small ones can be far off."}, "notes": ["The gradients are for atoms at rest. Vzz is the tensor's principal value of largest size. A coupling is the size of eQVzz/h, for the isotope's tabulated quadrupole moment Q (Stone, IAEA, INDC(NDS)-0833, 2021). A site's number counts its element's sites in the structure's order.", "Spin–orbit coupling is left out, which can move the gradients at and beside Te. In our tests it moved some heavy elements' by next to nothing, and Bi's in Bi₂Se₃ by over half."], "caution": "Some of these results are doubtful; see the notes after them.", "structure": {"cell": {"a": 5.817, "b": 3.625, "c": 8.685, "beta": 97.08}, "sites": [["Co", "2e", 0.238, 0.25, 0.0088], ["Te", "2e", 0.3583, 0.25, 0.564], ["Se", "2e", 0.6217, 0.25, 0.1324], ["Se", "2e", 0.8854, 0.25, 0.8454]], "relaxed_in": "r²SCAN+rVV10", "starting_structure": "a calculated one from the Alexandria database"}, "values": {"sites": {"Co": {"Vzz_1e21_V_per_m2": 1.68, "asymmetry": 0.94, "Vzz_axis": "at 33° to its shortest bond (to Se)", "isotope": "59Co", "quadrupole_coupling_size_MHz": 17.1, "highest_NQR_line_MHz": 3.31}, "Te": {"Vzz_1e21_V_per_m2": -65.0, "asymmetry": 0.06}, "Se1": {"Vzz_1e21_V_per_m2": 11.5, "asymmetry": 0.15}, "Se2": {"Vzz_1e21_V_per_m2": 11.0, "asymmetry": 0.66}}}, "ground_state": {"method": "r²SCAN+rVV10", "program": "dft", "energy_above_hull_meV_per_atom": 125, "magnetic_order": "none"}, "notes_on_the_results": {"notes": ["By Löwdin's projections, Co's d orbitals hold 7.83 electrons, and dxy + dx²−y² − (dxz + dyz)/2 − dz² is +0.05, with z along the axis of Vzz. These counts move charge from anions to cations, so they compare only between sites with like neighbours, and to about 0.03 electron. A positive imbalance makes Vzz more positive, but uneven p orbitals, which aren't counted, often outweigh it.", "At Te, Se1 and Se2, a coarser mesh of k-points may change the gradient by up to a quarter, or by 0.04 × 10²¹ V/m² where it is small.", "Where the asymmetry is near 1, Vzz's sign and axis say little.", "The remaining notes are on the crystal's structure and ground state.", "The crystal's relaxation began in space group P-1 with 8 atoms in the primitive cell, and ended within 0.03 Å of the higher symmetry of space group P2_1/m."]}, "run_times": {"this_property": ["r²SCAN+rVV10 single point with electric field gradients, 2 runs (8 atoms): 28 s (1,080 k-points) and 42 s (2,128 k-points) on 16 vCPUs (AMD EPYC).", "r²SCAN+rVV10 single point (8 atoms, 490 k-points): 19 s on 16 vCPUs (AMD EPYC).", "Together these used 24 vCPU-minutes."]}}